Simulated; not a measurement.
{"subject": "A step of wet etching: the Si–Si bond of SiH₂–Si on an edge of a ten-atom cage cut from silicon and capped with H, as on a (100) face, attacked in water by HF₂⁻ with NH₄⁺, with 3 further water molecules", "context": "The cluster is a free molecule that stands for one site of silicon, with no lattice to hold it. The etchant is met in buffered HF. Clusters and etchants are crossed systematically, so this needn't be a workable etch, and one step's rate isn't a film's etch rate.", "cluster_smiles": "[SiH2]1[SiH]2[SiH2][SiH]3[SiH2][SiH]1[SiH2][SiH:2]([SiH2]2)[SiH2:1]3", "etchant_smiles": "[F-:3].F.[NH4+]", "numbered_atoms": "1 is the centre, 2 leaves it, and 3 or an atom like it attacks. Protons on N, O, S and halogens are free to move, so the names are of the starting forms.", "total_charge": 0, "method": {"search": "A learned potential (OrbMol-v2), with a correction for the solvent that we fitted to DFT, searched at random for the complexes, intermediates and saddles, with protons passing directly or by way of the other molecules. It kept only paths on which the named etchant breaks the named bond, though a water may bind the centre too, and which leave the cluster's other bonds whole. So an attack by another of the molecules, on another bond or on a capping group may be faster. Most of that search ran on a quicker network that we taught to copy the potential, which then refined the lowest. All structures are closed shells, so no path by way of radicals, or of the solid's own electrons and holes, was searched.", "structures_and_vibrations": "B3LYP-D4 in PySCF, in a C-PCM continuum of water with SMD's radii (but at least 2 Å for metals), then converged the lowest candidates, followed each saddle downhill to both its ends by relaxations in short steps, and gave the vibrations, by differences of its forces. Its basis is def2-SVP on H to F, and def2-TZVP on heavier atoms without the main groups' f functions, with diffuse functions on N, chalcogens and halogens. Every structure, vibration and energy here is from DFT or beyond. ", "energies": "Final energies are single points by PySCF, in the def2-TZVPD basis with density fitting, in SMD's continuum of water at 25 °C, with SMD18's radii for Br and I and at least 2 Å for each metal. Elements past Kr have def2's scalar-relativistic core potentials, and there is no other relativity, no spin–orbit coupling and no counterpoise correction. The second continuum is C-PCM, with 1.2 times the van der Waals radii (1.32 Å for H, and at least 2.4 Å for metals) and no surface tensions. The values in a vacuum are on the same structures. There most ions with two or more negative charges don't bind their last electrons, which only the basis holds in. CCSD(T) is a composite estimate of its basis limit in a vacuum, with ωB97M-V's solvation energy added: Hartree–Fock in quadruple zeta, MP2's correlation extrapolated from triple and quadruple zeta (both by PySCF), and Psi4's DLPNO-CCSD(T) less its local MP2 in triple zeta, with its normal cut-offs, but for a tight one on pairs and looser ones on triples. The bases are jun-cc-pV(n+d)Z for H, B to F and Al to Cl, cc-pwCVnZ for the d block, and aug-cc-pwCVnZ less its highest diffuse shell for the heavier p block, with core potentials from Cu on. The d block's outer cores and the heavier p block's d shells are correlated, and other cores are frozen. On 14 small reactions of ours, the local approximation was 0.014 eV (0.6% of their mean size) from canonical CCSD(T) on average, and at most 0.04 eV (3%), and bound every complex a little too weakly.", "charges_and_bond_orders": "Charges, Wiberg's bond orders (both in intrinsic atomic orbitals) and frontier levels are ωB97M-V's in SMD. Atoms are numbered by their lines in that point's own structure, and angles are in degrees.", "free_energies": "A free energy adds to each method's energy the zero-point and thermal terms of a rigid rotor and harmonic oscillator, with Grimme's free-rotor entropy for soft modes, at 1 mol/L. Each state is the lowest arrangement that was found for it, with no symmetry number or entropy of conformers, so values are for one bond. Changes of conformer and of hydrogen bonds, the moves of protons away from an intermediate's centre or within the reactants' and products' complexes, and a metal's uptake of water are all taken to be fast.", "barriers_and_rates": "The barrier is the largest rise in free energy along the path, from the separate reactants, their complex, or any intermediate that is reached before that rise's top. B3LYP-D4, with estimated thermal terms, judges which minima off the path are so reached. But where such a minimum seemed deep enough to raise the barrier, and its way in lay within about 30 kJ/mol of that top, ωB97M-V at 25 °C settles it for all methods. Every method's barrier is along the path that is lowest by ωB97M-V, which needn't be its own lowest. Rates are Eyring's, with no tunnelling or recrossing. The continuum is that of pure water at 25 °C at every temperature, which is a rough stand-in for a hot or concentrated bath, and its own entropy is counted in the energy. Bringing molecules together costs a gas's entropy here, so a barrier from the separate reactants probably grows too fast with temperature, by roughly 15 kJ/mol in 100 K, and these rates give no reliable activation energy."}, "known_errors": "These calculations missed their check against measurements, in every method. On 31 measured rates of molecules in water, ωB97M-V's barriers are 13 kJ/mol (17%) off on average, which is over a hundredfold in rate. It orders 49 of 53 clearly different pairs of molecules' rates rightly, but its differences are about as far off as the measured ones are large. Against 19 etch rates of Si, Ge and their compounds, each taken as one site's barrier, it's 27 kJ/mol (30%) off, and orders only 16 of 21 clear pairs rightly, so it doesn't predict selectivities. Its 22 activation energies are 30 kJ/mol (51%) too low on average. No molecule tested an oxidation, fluoride's attack on Si, or any bond of Si or Ge but Si–O, and nothing tested HfO₂, ZrO₂, a low-k film or any III–V compound but AlN. For Si–Si and Si–H bonds, ωB97M-V's barriers are 4 kJ/mol (5%) off on average against five etch rates of silicon, in baths with no oxidant. In our own tests, three new searches in place of the one, with an earlier and less thorough way of following them up, moved 102 barriers by 4 kJ/mol (6%) on average, 13 of them by over 10, and by at most 26. Converging and vibrating the structures again in a triple-zeta basis on every atom moved 21 smaller cases' barriers by 1.2 kJ/mol (1.4%) on average, and by at most 4. The forces leave out the grid's response. Adding it, on a finer grid, moved 34 structures' free energies by 0.3 kJ/mol on average (0.4% of a typical barrier), and by at most 3.", "separate_reactants": {"about": "The zero of every level is the cluster alone at 1 mol/L, and the etchant together with its waters at 1 mol/L, each in the continuum. That leaves out the coming together of HF₂⁻ and NH₄⁺ from a dilute bath, whose free energy is +11 kJ/mol by ωB97M-V at 1 mol/L, from three waters round each.", "cluster": {"centre": "Si10", "centre's_charge": 0.24, "centre's_neighbours": [{"atoms": "Si10–Si8", "group": "SiH(Si)(Si), which leaves", "length_ang": 2.347, "bond_order": 0.99, "charge": 0.03}, {"atoms": "Si10–Si4", "group": "SiH(Si)(Si)", "length_ang": 2.348, "bond_order": 0.99, "charge": 0.03, "angle_from_the_leaving_atom": 110}, {"atoms": "Si10–H25", "group": "H", "length_ang": 1.49, "bond_order": 0.96, "charge": -0.1, "angle_from_the_leaving_atom": 110}, {"atoms": "Si10–H26", "group": "H", "length_ang": 1.49, "bond_order": 0.96, "charge": -0.1, "angle_from_the_leaving_atom": 110}], "highest_filled_eV": -9.508, "lowest_empty_eV": 0.382}, "etchant_with_its_waters": {"molecules": "HF₂⁻ + NH₄⁺ + 3 H₂O", "highest_filled_eV": -11.541}}, "mechanism": "associative: the centre takes a new group, and the bond breaks afterwards", "lowest_path_found": [{"point": "the reactants' complex", "molecules": "Si₁₀H₁₆ + HF₂⁻ + NH₄⁺ + 3 H₂O", "free_energy_at_25_C_kJ_per_mol": {"ωB97M-V": 25.0, "PBE0-D3(BJ)": 22.2, "r²SCAN-D4": 26.6, "LC-ωPBE-D3(BJ)": 19.9, "ωB97M-V in C-PCM": 37.6}, "energy_without_thermal_terms_by_ωB97M-V_kJ_per_mol": -24.9, "centre": "Si10", "centre's_charge": 0.24, "centre's_neighbours": [{"atoms": "Si10–Si8", "group": "SiH(Si)(Si), which leaves", "length_ang": 2.347, "bond_order": 0.99, "charge": 0.04}, {"atoms": "Si10–Si4", "group": "SiH(Si)(Si)", "length_ang": 2.348, "bond_order": 0.99, "charge": 0.03, "angle_from_the_leaving_atom": 110}, {"atoms": "Si10–H31", "group": "H", "length_ang": 1.489, "bond_order": 0.96, "charge": -0.1, "angle_from_the_leaving_atom": 110}, {"atoms": "Si10–H32", "group": "H", "length_ang": 1.49, "bond_order": 0.96, "charge": -0.1, "angle_from_the_leaving_atom": 110}]}, {"point": "saddle 1", "what": "Between the two ends of its descents, Si10–F11 forms, H33 moves from O15 to F12 and H40 moves from F11 to O15.", "unstable_mode_per_cm": "159i", "that_mode_mostly_changes": ["Si10–F11", "F11–H40", "F12–H33"], "free_energy_at_25_C_kJ_per_mol": {"ωB97M-V": 76.7, "PBE0-D3(BJ)": 74.7, "r²SCAN-D4": 74.2, "LC-ωPBE-D3(BJ)": 79.5, "ωB97M-V in C-PCM": 85.1}, "energy_without_thermal_terms_by_ωB97M-V_kJ_per_mol": 18.3, "centre": "Si10", "centre's_charge": 0.44, "centre's_neighbours": [{"atoms": "Si10–Si8", "group": "SiH(Si)(Si), which leaves", "length_ang": 2.429, "bond_order": 0.85, "charge": -0.06}, {"atoms": "Si10–Si4", "group": "SiH(Si)(Si)", "length_ang": 2.347, "bond_order": 0.97, "charge": 0.04, "angle_from_the_leaving_atom": 101}, {"atoms": "Si10–F11", "group": "F", "length_ang": 2.12, "bond_order": 0.19, "charge": -0.69, "hydrogen_bonds_accepted": 1, "angle_from_the_leaving_atom": 173}, {"atoms": "Si10–H31", "group": "H", "length_ang": 1.483, "bond_order": 0.92, "charge": -0.15, "angle_from_the_leaving_atom": 94}, {"atoms": "Si10–H32", "group": "H", "length_ang": 1.486, "bond_order": 0.93, "charge": -0.14, "angle_from_the_leaving_atom": 96}], "other_changing_bonds": [{"atoms": "F11–H40", "length_ang": 1.424, "bond_order": 0.2}, {"atoms": "F12–H33", "length_ang": 1.212, "bond_order": 0.35}, {"atoms": "O15–H33", "length_ang": 1.144, "bond_order": 0.49}, {"atoms": "O15–H40", "length_ang": 1.037, "bond_order": 0.63}]}, {"point": "intermediate 1", "what": "an adduct", "molecules": "Si₁₀H₁₆F⁻ + HF + NH₄⁺ + 3 H₂O", "free_energy_at_25_C_kJ_per_mol": {"ωB97M-V": 61.5, "PBE0-D3(BJ)": 61.7, "r²SCAN-D4": 61.0, "LC-ωPBE-D3(BJ)": 69.4, "ωB97M-V in C-PCM": 69.1}, "energy_without_thermal_terms_by_ωB97M-V_kJ_per_mol": 2.2, "centre": "Si10", "centre's_charge": 0.57, "centre's_neighbours": [{"atoms": "Si10–Si8", "group": "SiH(Si)(Si), which leaves", "length_ang": 2.503, "bond_order": 0.76, "charge": -0.12}, {"atoms": "Si10–Si4", "group": "SiH(Si)(Si)", "length_ang": 2.348, "bond_order": 0.95, "charge": 0.01, "angle_from_the_leaving_atom": 96}, {"atoms": "Si10–F11", "group": "F", "length_ang": 1.865, "bond_order": 0.3, "charge": -0.66, "hydrogen_bonds_accepted": 1, "angle_from_the_leaving_atom": 172}, {"atoms": "Si10–H31", "group": "H", "length_ang": 1.484, "bond_order": 0.9, "charge": -0.17, "angle_from_the_leaving_atom": 88}, {"atoms": "Si10–H32", "group": "H", "length_ang": 1.491, "bond_order": 0.9, "charge": -0.16, "angle_from_the_leaving_atom": 88}]}, {"point": "held point 1", "what": "No lower saddle was found for this part, in which Si10–Si8 breaks. In its place this is the structure relaxed with Si8–Si10 held apart, from which DFT falls to the bonded side when it's let go.", "force_left_on_that_bond_eV_per_ang": 0.08, "free_energy_at_25_C_kJ_per_mol": {"ωB97M-V": 100.8, "PBE0-D3(BJ)": 113.4, "r²SCAN-D4": 108.0, "LC-ωPBE-D3(BJ)": 128.9, "ωB97M-V in C-PCM": 106.2}, "energy_without_thermal_terms_by_ωB97M-V_kJ_per_mol": 51.8, "centre": "Si10", "centre's_charge": 0.93, "centre's_neighbours": [{"atoms": "Si10–Si8", "group": "SiH(Si)(Si), which leaves", "length_ang": 4.617, "bond_order": 0, "charge": -0.42}, {"atoms": "Si10–Si4", "group": "SiH(Si)(Si)", "length_ang": 2.343, "bond_order": 0.97, "charge": -0.02, "angle_from_the_leaving_atom": 73}, {"atoms": "Si10–F11", "group": "F", "length_ang": 1.645, "bond_order": 0.6, "charge": -0.6, "hydrogen_bonds_accepted": 0, "angle_from_the_leaving_atom": 143}, {"atoms": "Si10–H31", "group": "H", "length_ang": 1.482, "bond_order": 0.92, "charge": -0.16, "angle_from_the_leaving_atom": 108}, {"atoms": "Si10–H32", "group": "H", "length_ang": 1.479, "bond_order": 0.92, "charge": -0.16, "angle_from_the_leaving_atom": 47}]}, {"point": "intermediate 2", "what": "an intermediate with the bond broken and a new group on the centre", "molecules": "Si₁₀H₁₆F⁻ + HF + NH₄⁺ + 3 H₂O", "free_energy_at_25_C_kJ_per_mol": {"ωB97M-V": 88.8, "PBE0-D3(BJ)": 97.2, "r²SCAN-D4": 92.6, "LC-ωPBE-D3(BJ)": 114.6, "ωB97M-V in C-PCM": 100.2}, "energy_without_thermal_terms_by_ωB97M-V_kJ_per_mol": 37.0, "centre": "Si10", "centre's_charge": 0.93, "centre's_neighbours": [{"atoms": "Si10–Si8", "group": "SiH(Si)(Si), which leaves", "length_ang": 6.359, "bond_order": 0, "charge": -0.39}, {"atoms": "Si10–Si4", "group": "SiH(Si)(Si)", "length_ang": 2.339, "bond_order": 0.97, "charge": -0.02, "angle_from_the_leaving_atom": 48}, {"atoms": "Si10–F11", "group": "F", "length_ang": 1.653, "bond_order": 0.59, "charge": -0.59, "hydrogen_bonds_accepted": 1, "angle_from_the_leaving_atom": 107}, {"atoms": "Si10–H31", "group": "H", "length_ang": 1.483, "bond_order": 0.93, "charge": -0.14, "angle_from_the_leaving_atom": 148}, {"atoms": "Si10–H32", "group": "H", "length_ang": 1.485, "bond_order": 0.92, "charge": -0.16, "angle_from_the_leaving_atom": 65}]}, {"point": "saddle 2", "what": "Between the two ends of its descents, H33 moves from F11 to Si8.", "unstable_mode_per_cm": "1297i", "that_mode_mostly_changes": ["F11–H33", "Si8–H33"], "free_energy_at_25_C_kJ_per_mol": {"ωB97M-V": 97.5, "PBE0-D3(BJ)": 110.5, "r²SCAN-D4": 97.6, "LC-ωPBE-D3(BJ)": 117.1, "ωB97M-V in C-PCM": 104.9}, "energy_without_thermal_terms_by_ωB97M-V_kJ_per_mol": 53.7, "centre": "Si10", "centre's_charge": 0.89, "centre's_neighbours": [{"atoms": "Si10–Si8", "group": "SiH(Si)(Si), which leaves", "length_ang": 3.705, "bond_order": 0.05, "charge": -0.18}, {"atoms": "Si10–Si4", "group": "SiH(Si)(Si)", "length_ang": 2.35, "bond_order": 0.97, "charge": -0.03, "angle_from_the_leaving_atom": 84}, {"atoms": "Si10–F12", "group": "F", "length_ang": 1.665, "bond_order": 0.57, "charge": -0.59, "hydrogen_bonds_accepted": 1, "angle_from_the_leaving_atom": 165}, {"atoms": "Si10–H31", "group": "H", "length_ang": 1.473, "bond_order": 0.93, "charge": -0.14, "angle_from_the_leaving_atom": 85}, {"atoms": "Si10–H32", "group": "H", "length_ang": 1.478, "bond_order": 0.92, "charge": -0.15, "angle_from_the_leaving_atom": 62}], "other_changing_bonds": [{"atoms": "Si8–H33", "length_ang": 1.798, "bond_order": 0.59}, {"atoms": "F11–H33", "length_ang": 1.235, "bond_order": 0.31}]}, {"point": "the products' complex", "molecules": "Si₁₀H₁₇F₂⁻ + NH₄⁺ + 3 H₂O", "free_energy_at_25_C_kJ_per_mol": {"ωB97M-V": -47.1, "PBE0-D3(BJ)": -16.5, "r²SCAN-D4": -30.8, "LC-ωPBE-D3(BJ)": -27.8, "ωB97M-V in C-PCM": -38.1}, "energy_without_thermal_terms_by_ωB97M-V_kJ_per_mol": -104.8, "centre": "Si10", "centre's_charge": 0.99, "centre's_neighbours": [{"atoms": "Si10–Si8", "group": "SiH₂(Si)(Si), which leaves", "length_ang": 7.015, "bond_order": 0, "charge": 0.2}, {"atoms": "Si10–Si4", "group": "SiH(Si)(Si)", "length_ang": 2.359, "bond_order": 0.92, "charge": -0.02}, {"atoms": "Si10–F11", "group": "F", "length_ang": 1.745, "bond_order": 0.45, "charge": -0.68, "hydrogen_bonds_accepted": 0}, {"atoms": "Si10–F12", "group": "F", "length_ang": 1.886, "bond_order": 0.34, "charge": -0.62, "hydrogen_bonds_accepted": 2}, {"atoms": "Si10–H31", "group": "H", "length_ang": 1.485, "bond_order": 0.9, "charge": -0.19}, {"atoms": "Si10–H32", "group": "H", "length_ang": 1.486, "bond_order": 0.9, "charge": -0.19}]}], "barrier": {"at_25_C_kJ_per_mol": {"ωB97M-V": 100.8, "PBE0-D3(BJ)": 113.4, "r²SCAN-D4": 108.0, "LC-ωPBE-D3(BJ)": 128.9, "ωB97M-V in C-PCM": 106.2}, "range_over_the_methods_kJ_per_mol": 28.1, "that_range_as_percent_of_ωB97M-V's_barrier": 28, "by_ωB97M-V_it_runs": "from the separate reactants to held point 1", "its_parts_by_ωB97M-V_kJ_per_mol": {"energy_in_a_vacuum": 102.8, "the_continuum": -51.0, "zero_point_energy": 0.9, "thermal_enthalpy": 4.1, "minus_T_times_entropy": 43.9}, "the_same_rise_by_the_structures'_B3LYP-D4_kJ_per_mol": 133.0}, "rates": [{"celsius": 25, "barrier_by_ωB97M-V_kJ_per_mol": 100.8, "log10_of_the_rate_per_second_with_1_mol_per_L_of_etchant_with_its_parts_together": {"ωB97M-V": -4.9, "PBE0-D3(BJ)": -7.1, "r²SCAN-D4": -6.1, "LC-ωPBE-D3(BJ)": -9.8, "ωB97M-V in C-PCM": -5.8}}, {"celsius": 80, "barrier_by_ωB97M-V_kJ_per_mol": 110.2, "log10_of_the_rate_per_second_with_1_mol_per_L_of_etchant_with_its_parts_together": {"ωB97M-V": -3.4, "PBE0-D3(BJ)": -5.3, "r²SCAN-D4": -4.5, "LC-ωPBE-D3(BJ)": -7.6, "ωB97M-V in C-PCM": -4.2}}], "net_reaction": {"about": "That bond's reaction with the neutral reagent, between separate molecules in the continuum with no explicit water, each at 1 mol/L but for water, which is pure. Against eight measured equilibria, ωB97M-V's net reactions are 28 kJ/mol (109%) too favourable for the four in which HF replaces a borate's OH, and 6 (47%) off on average for the rest. Against the NBS tables (Wagman et al., J. Phys. Chem. Ref. Data 11, Suppl. 2, 1982), ωB97M-V in SMD hydrates a lone HF 14 kJ/mol (43%) too weakly, and a water 4 kJ/mol (16%) too strongly, which by itself makes the side with HF too high.", "smiles": "F + [SiH2]1[SiH]2[SiH2][SiH]3[SiH2][SiH]1[SiH2][SiH]([SiH2]2)[SiH2]3 >> F[SiH2][SiH]1[SiH2][SiH]2[SiH2][SiH2][SiH2][SiH]([SiH2]1)[SiH2]2", "free_energy_at_25_C_kJ_per_mol": {"ωB97M-V": -63.1, "PBE0-D3(BJ)": -41.7, "r²SCAN-D4": -58.3, "LC-ωPBE-D3(BJ)": -45.7, "CCSD(T)": -54.3, "ωB97M-V in C-PCM": -62.8}, "energy_without_thermal_terms_by_ωB97M-V_kJ_per_mol": -90.4}, "other_saddles_or_held_points": {"about": "These are the structures' own B3LYP-D4 energies, with no thermal terms, above the reactants' complex. None is on the paths above.", "list": [{"between": ["intermediate 2", "an intermediate with the bond broken and a new group on the centre"], "is_a_saddle": true, "energy_kJ_per_mol": 92.2, "changing_bonds_ang": ["Si–F 2.46", "O–H 1.19"]}, {"between": ["the reactants' complex", "intermediate 2"], "is_a_saddle": true, "energy_kJ_per_mol": 99.3, "changing_bonds_ang": ["Si–Si 3.06"]}]}, "starts_in_the_search": 9388, "doubts": ["Some of these results are doubtful; see the notes after them."], "series": ["A bond on an edge of a ten-atom cage cut from silicon and capped with H, as on a (100) face, in which what changes is the centre's groups", "Si–Si bonds of a centre with H in cages cut from silicon, in which what changes is the site", "MH₂–M′ in a ten-atom cage, as on a (100) face, in which what changes is the elements", "SiH₂–Si on an edge of a ten-atom cage cut from silicon and capped with H, as on a (100) face with each etchant"], "structures_ang": {"the separate cluster": ["Si 2.608 -0.470 -0.555", "Si 1.339 -1.629 1.045", "Si -0.480 -2.666 -0.016", "Si -1.821 -1.046 -1.058", "Si -0.543 0.114 -2.649", "Si 1.279 1.159 -1.601", "Si 0.479 2.664 0.014", "Si -0.793 1.516 1.619", "Si 0.545 -0.113 2.651", "Si -2.605 0.468 0.556", "H 3.126 -1.426 -1.574", "H 3.776 0.179 0.103", "H 2.189 -2.660 1.708", "H -1.287 -3.418 0.986", "H 0.016 -3.638 -1.030", "H -2.979 -1.706 -1.727", "H -0.052 -0.833 -3.688", "H -1.392 1.138 -3.322", "H 2.089 1.896 -2.615", "H -0.364 3.701 -0.643", "H 1.624 3.352 0.674", "H -1.299 2.478 2.642", "H -0.253 -0.840 3.678", "H 1.694 0.539 3.339", "H -3.433 -0.253 1.562", "H -3.466 1.494 -0.097"], "the reactants' complex": ["Si -3.870 -0.539 0.902", "Si -3.978 -0.816 -1.426", "Si -2.287 -2.292 -2.118", "Si -0.181 -1.433 -1.537", "Si -0.089 -1.175 0.793", "Si -1.764 0.308 1.498", "Si -1.400 2.378 0.455", "Si -1.562 2.136 -1.874", "Si -3.669 1.276 -2.447", "Si 0.095 0.641 -2.602", "F 3.203 0.676 2.962", "F 3.481 -1.607 3.080", "N 3.027 1.510 0.389", "O 3.518 -2.822 0.657", "O 3.766 -0.740 -1.101", "O 1.010 1.871 3.955", "H -4.939 0.398 1.348", "H -4.094 -1.845 1.581", "H -5.311 -1.368 -1.805", "H -2.365 -2.487 -3.593", "H -2.489 -3.620 -1.473", "H 0.886 -2.375 -1.983", "H -0.272 -2.501 1.447", "H 1.237 -0.646 1.200", "H -1.688 0.472 2.980", "H -2.387 3.384 0.936", "H -0.036 2.870 0.800", "H -1.363 3.461 -2.532", "H -3.769 1.139 -3.927", "H -4.739 2.213 -2.003", "H 1.443 1.199 -2.306", "H -0.007 0.457 -4.077", "H 3.348 -0.552 3.029", "H 3.255 0.689 -0.225", "H 3.097 1.220 1.395", "H 2.076 1.838 0.192", "H 3.685 2.273 0.202", "H 2.701 -3.334 0.561", "H 3.461 -2.410 1.549", "H 3.635 -1.526 -0.512", "H 3.261 -0.935 -1.905", "H 1.788 1.384 3.597", "H 0.285 1.228 3.940"], "saddle 1": ["Si -0.390 4.677 -1.260", "Si 1.308 4.156 0.274", "Si 2.880 2.764 -0.767", "Si 1.912 0.774 -1.561", "Si 0.179 1.356 -3.039", "Si -1.431 2.705 -1.994", "Si -2.270 1.534 -0.145", "Si -0.475 0.938 1.244", "Si 0.397 2.953 2.069", "Si 1.074 -0.586 0.159", "F 2.306 -2.103 -0.664", "F -0.680 -4.547 -1.256", "N -2.520 -2.885 -0.235", "O 0.766 -3.774 2.523", "O 1.343 -4.289 -0.077", "O -1.756 -2.570 2.455", "H -1.395 5.571 -0.616", "H 0.181 5.416 -2.422", "H 1.969 5.412 0.736", "H 3.974 2.447 0.197", "H 3.507 3.480 -1.916", "H 2.960 0.092 -2.376", "H -0.473 0.121 -3.563", "H 0.753 2.079 -4.211", "H -2.514 3.044 -2.964", "H -3.303 2.362 0.545", "H -2.966 0.309 -0.643", "H -1.101 0.263 2.435", "H 1.481 2.693 3.062", "H -0.631 3.784 2.762", "H 0.018 -1.566 -0.188", "H 1.903 -0.848 1.364", "H 0.360 -4.415 -0.648", "H -2.268 -2.743 0.773", "H -1.819 -3.535 -0.679", "H -2.506 -1.979 -0.717", "H -3.461 -3.284 -0.306", "H 1.421 -3.118 2.816", "H 0.841 -4.504 3.159", "H 1.768 -3.384 -0.350", "H 1.127 -4.190 0.888", "H -0.865 -2.984 2.518", "H -1.601 -1.626 2.619"], "intermediate 1": ["Si -0.595 4.512 -1.295", "Si 1.404 4.124 -0.127", "Si 2.704 2.655 -1.414", "Si 1.640 0.588 -1.763", "Si -0.462 0.965 -2.748", "Si -1.769 2.496 -1.544", "Si -2.107 1.545 0.571", "Si 0.003 0.989 1.441", "Si 0.951 3.080 1.925", "Si 1.452 -0.650 0.223", "F 2.503 -2.019 -0.484", "F -0.495 -4.519 -1.388", "N -2.155 -2.543 -0.431", "O 0.445 -4.231 2.417", "O 1.444 -4.371 -0.055", "O -1.532 -2.279 2.363", "H -1.440 5.492 -0.553", "H -0.297 5.110 -2.628", "H 2.134 5.416 0.048", "H 4.019 2.431 -0.746", "H 2.995 3.281 -2.737", "H 2.455 -0.121 -2.799", "H -1.203 -0.330 -2.830", "H -0.270 1.441 -4.149", "H -3.050 2.747 -2.269", "H -2.893 2.485 1.425", "H -2.958 0.330 0.395", "H -0.327 0.388 2.790", "H 2.246 2.932 2.655", "H 0.100 3.981 2.759", "H 0.366 -1.651 0.373", "H 2.466 -0.496 1.304", "H 0.419 -4.453 -0.779", "H -1.955 -1.676 -0.943", "H -1.955 -2.402 0.582", "H -1.553 -3.310 -0.808", "H -3.144 -2.782 -0.558", "H -0.239 -3.522 2.447", "H 1.096 -3.985 3.092", "H 1.883 -3.495 -0.237", "H 1.117 -4.316 0.889", "H -1.175 -1.408 2.613", "H -2.271 -2.431 2.974"], "held point 1": ["Si -1.519 4.252 -1.675", "Si -0.105 4.200 0.195", "Si 1.835 3.095 -0.515", "Si 1.455 1.001 -1.526", "Si -0.689 0.558 -2.413", "Si -2.406 2.102 -1.961", "Si -3.479 1.460 0.027", "Si -1.812 0.915 1.599", "Si -1.119 3.130 2.027", "Si 2.216 -0.641 -0.038", "F 3.845 -0.457 0.099", "F 1.468 -5.201 -0.011", "N -0.309 -3.580 -1.445", "O -0.918 -2.258 0.981", "O 3.376 -2.703 2.759", "O 1.079 -3.882 1.931", "H -2.637 5.217 -1.461", "H -0.773 4.711 -2.883", "H 0.304 5.597 0.541", "H 2.777 2.885 0.622", "H 2.548 3.949 -1.510", "H 2.403 0.900 -2.678", "H -1.117 -0.800 -1.977", "H -0.485 0.475 -3.890", "H -3.307 2.091 -3.154", "H -4.478 2.536 0.340", "H -4.316 0.270 -0.332", "H -2.716 0.803 2.822", "H -0.092 3.198 3.118", "H -2.185 4.087 2.476", "H 2.021 -2.030 -0.518", "H 1.680 -0.499 1.333", "H 1.324 -4.620 0.860", "H -1.125 -4.043 -1.862", "H 0.361 -4.289 -1.090", "H -0.608 -2.985 -0.638", "H 0.146 -2.997 -2.156", "H -1.743 -2.642 1.318", "H -1.029 -1.273 1.115", "H 3.715 -3.132 3.561", "H 4.092 -2.797 2.111", "H 1.905 -3.416 2.226", "H 0.419 -3.190 1.672"], "intermediate 2": ["Si -1.473 2.933 2.354", "Si -1.664 0.610 2.090", "Si 0.429 -0.244 1.428", "Si 1.980 1.445 0.925", "Si 1.118 3.133 -0.462", "Si -0.998 3.882 0.261", "Si -2.609 3.172 -1.298", "Si -2.378 0.859 -1.693", "Si -3.204 0.117 0.386", "Si 3.781 0.430 -0.170", "F 4.014 -1.084 0.454", "F 0.495 -2.663 -2.228", "N 2.328 -3.460 -0.255", "O 0.307 -4.210 1.545", "O 0.413 -0.382 -2.828", "O -1.457 -3.499 -0.439", "H -2.756 3.490 2.873", "H -0.414 3.269 3.349", "H -2.020 -0.012 3.402", "H 0.290 -1.107 0.229", "H 1.023 -1.085 2.507", "H 2.455 2.057 2.198", "H 2.099 4.257 -0.479", "H 1.041 2.597 -1.849", "H -0.929 5.368 0.400", "H -3.930 3.675 -0.797", "H -2.346 3.974 -2.536", "H -3.651 0.659 -2.502", "H -3.340 -1.379 0.417", "H -4.542 0.612 0.846", "H 5.090 1.114 -0.036", "H 3.474 0.205 -1.605", "H 0.470 -1.604 -2.489", "H 2.945 -2.700 0.062", "H 1.758 -3.132 -1.059", "H 1.671 -3.742 0.514", "H 2.899 -4.262 -0.539", "H 0.222 -3.621 2.310", "H -0.411 -3.934 0.922", "H 1.151 0.117 -2.439", "H -0.441 0.039 -2.449", "H -2.053 -2.765 -0.216", "H -0.837 -3.132 -1.103"], "saddle 2": ["Si 2.611 1.992 3.409", "Si 3.177 0.188 2.020", "Si 2.322 0.533 -0.146", "Si 0.158 1.441 -0.320", "Si -0.237 3.099 1.292", "Si 0.276 2.225 3.402", "Si -0.799 0.164 3.765", "Si -0.031 -1.661 2.470", "Si 2.256 -1.726 3.016", "Si -1.779 0.112 -0.274", "F 0.317 -2.679 -0.317", "F -2.843 1.009 -1.189", "N -2.398 -2.283 -3.690", "O 0.304 0.223 -3.999", "O 0.261 -2.336 -2.940", "O -2.470 0.564 -3.950", "H 3.239 3.263 2.949", "H 3.114 1.718 4.786", "H 4.663 0.109 1.886", "H 2.430 -0.702 -0.966", "H 3.184 1.563 -0.799", "H 0.090 2.086 -1.666", "H 0.604 4.298 1.017", "H -1.665 3.517 1.206", "H -0.140 3.199 4.455", "H -2.265 0.393 3.603", "H -0.595 -0.149 5.212", "H -0.659 -2.815 3.217", "H 2.611 -1.706 4.467", "H 2.915 -2.934 2.436", "H -1.757 -1.198 -0.948", "H -2.440 0.029 1.045", "H 0.042 -2.068 0.721", "H 0.299 -2.380 -1.953", "H -1.392 -2.407 -3.388", "H -2.581 -2.811 -4.550", "H -2.563 -1.268 -3.856", "H -0.655 0.441 -3.991", "H -3.028 -2.616 -2.952", "H 0.735 0.973 -3.562", "H 0.402 -1.394 -3.189", "H -2.774 0.924 -3.096", "H -2.938 1.070 -4.632"], "the products' complex": ["Si -1.428 -0.034 3.746", "Si 0.669 1.011 3.609", "Si 0.830 2.288 1.628", "Si -1.123 2.212 0.327", "Si -1.595 -0.038 -0.127", "Si -1.767 -1.346 1.830", "Si -0.096 -2.989 1.713", "Si 2.017 -1.966 1.650", "Si 2.324 -0.651 3.569", "Si -0.844 3.559 -1.590", "F -1.502 4.975 -0.809", "F -0.118 2.055 -2.465", "N 1.332 -2.080 -2.622", "O -1.727 0.597 -4.031", "O -1.289 -2.058 -3.612", "O 2.070 0.571 -2.050", "H -1.491 -0.884 4.968", "H -2.503 0.992 3.854", "H 0.865 1.894 4.796", "H 1.980 1.777 0.829", "H 1.149 3.699 1.991", "H -2.209 2.722 1.218", "H -0.505 -0.621 -0.947", "H -2.857 -0.167 -0.911", "H -3.107 -1.999 1.901", "H -0.152 -3.897 2.894", "H -0.296 -3.819 0.491", "H 3.093 -2.989 1.522", "H 3.677 -0.029 3.559", "H 2.229 -1.521 4.776", "H 0.465 4.219 -1.830", "H -1.870 3.585 -2.664", "H 2.277 0.622 -1.104", "H 1.618 -1.094 -2.398", "H 1.381 -2.650 -1.772", "H 1.968 -2.475 -3.323", "H 0.347 -2.091 -2.990", "H -2.631 0.872 -3.815", "H -1.150 1.141 -3.445", "H -1.896 -2.358 -2.918", "H -1.498 -1.096 -3.737", "H 2.086 -1.083 0.454", "H 1.275 1.142 -2.164"]}, "notes_on_the_results": {"doubts": ["The highest point of the climb is held point 1, and no saddle, so the barrier is only a rough one.", "The structures' own method gives a barrier 32 kJ/mol higher, so ωB97M-V's own saddle may lie elsewhere."]}, "run_times": ["search by a learned potential (OrbMol-v2) plus a model of solvation (43 atoms): 1,556 s on 32 vCPUs (Intel Xeon).", "convergence of saddles, with the descents to their ends, by B3LYP-D4 in C-PCM water, in PySCF, 8 runs (43 atoms): 1,336 to 6,943 s each on 32 vCPUs (AMD EPYC, Intel Xeon).", "relaxation of the lowest candidates by B3LYP-D4 in C-PCM water, in PySCF, 5 runs (43 atoms): 654 to 2,641 s each on 32 vCPUs (AMD EPYC, Intel Xeon).", "vibrations by B3LYP-D4 in C-PCM water, in PySCF, 26 runs (26 to 43 atoms): 543 to 2,215 s each on 32 vCPUs (AMD EPYC, Intel Xeon).", "def2-TZVPD single points in PySCF, in four functionals in SMD water, and in ωB97M-V also in C-PCM and a vacuum, 11 runs (43 atoms): 1,140 to 1,993 s each on 16 vCPUs (AMD EPYC, Intel Xeon).", "search by a learned potential (OrbMol-v2) plus a model of solvation, 3 runs (17 to 28 atoms): 37 to 600 s each on 16 vCPUs (AMD EPYC).", "relaxation of the lowest candidates by B3LYP-D4 in C-PCM water, in PySCF, 2 runs (26 to 28 atoms): 52 to 978 s each on 16 vCPUs (AMD EPYC).", "relaxation of the lowest candidates by B3LYP-D4 in C-PCM water, in PySCF, 2 runs (2 to 17 atoms): 12 to 150 s each on 4 vCPUs (AMD EPYC).", "vibrations by B3LYP-D4 in C-PCM water, in PySCF (17 atoms): 161 s on 16 vCPUs (AMD EPYC).", "search by a learned potential (OrbMol-v2) plus a model of solvation (2 atoms): 11 s on 4 vCPUs (AMD EPYC).", "vibrations by B3LYP-D4 in C-PCM water, in PySCF (2 atoms): 7 s on 4 vCPUs (AMD EPYC).", "def2-TZVPD single points in PySCF, in four functionals in SMD water, and in ωB97M-V also in C-PCM and a vacuum, 3 runs (2 to 26 atoms): 11 to 874 s each on 4 vCPUs (AMD EPYC).", "def2-TZVPD single points in PySCF, in four functionals in SMD water, and in ωB97M-V also in C-PCM and a vacuum (28 atoms): 674 s on 8 vCPUs (Intel Xeon)."]}